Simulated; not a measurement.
{"material": "amorphous Y₀.₉Hf₀.₁O₁.₁₃N₀.₂₈ on GaN", "family": "amorphous insulators on GaN and silicon carbide", "design": {"channel": "GaN", "host": "Y", "guest": "Hf", "share": 0.1, "nitrogen": 0.2}, "what": "one periodic stack of partly crystallised Y₀.₉Hf₀.₁O₁.₁₃N₀.₂₈ and GaN(0001), with two interfaces", "formula": "Ga120Hf4Y40H18N134O56", "method": "Quenched from the melt with the learned potential PET-MAD, and partly relaxed in r²SCAN with the channel's inner planes held. The barriers use this stack's line-up, HSE06 edges for the channel, and dielectric-dependent PBE0 edges for the vibrating glass. The channel is two mirrored halves, whose backs are capped with hydrogen and face each other across a gap.", "check_against_measurements": {"summary": "Barriers for holes were compared with 18 photoemission values from three groups, mostly of simple oxides on GaN. A change of insulator within one group's values was 0.63 eV off, against 1.03 eV for predicting no change, but among the metal oxides alone it was hardly better than predicting no change. Barriers for electrons failed the same check (1.6 eV off, no better than no change), and oxynitrides, the interface's own dipole and the other properties are unchecked.", "properties": {"barrier for holes": {"bar": "missed, with an error in a change of 0.63 eV, where 0.5 was allowed and predicting no change gives 1.03", "least_change_taken_as_resolved": "0.65 eV"}}, "failed": {"barrier for electrons": "an error in a change of 1.63 eV, against a bar of 0.50 and 1.60 for predicting no change"}}, "known_limit": "Against 12 measured cases on GaN and SiC, ten of this method's conduction edges were within about 0.8 eV, as often high as low. MgO's was about 3 eV too low, and that of an oxide of Al and Ti 1.5 eV too high. So a change in the barrier for electrons between insulators was no better than predicting none.", "caveats": ["By our own rule, a cell is partly crystallised if its cations' strongest Bragg peak is over half a perfect crystal's. Glassy ones have 0.15 to 0.4 of it, and some lie between.", "The hybrid's gaps of these glasses can miss those of real films by about 2 eV either way. Silica's is 9.9 eV against a measured 8.9 (Afanas'ev and Stesmans, 2000), and MgO's barriers on GaN are 2.3 eV for holes and 0.1 for electrons, against a measured 1.2 and 2.8 (Supardan and colleagues, 2019)."], "quench_ps": 13.8, "partly_crystallised": true, "strongest_bragg_peak_of_the_cations": 0.509, "barriers_ev": {"electrons": 0.622, "holes": 0.176}, "r2scan_gap_at_one_k_point_ev": 0.051, "largest_force_left_ev_angstrom": 0.09, "structure_from_learned_potential": {"lattice_angstrom": [[9.567, 5.524, 0.0], [-9.567, 5.524, 0.0], [0.0, 0.0, 47.965]], "sites_fractional": [["Ga", 0.9962, 0.5033, 0.583], ["Ga", 0.1747, 0.8346, 0.585], ["Ga", 0.9971, 0.9987, 0.5778], ["Ga", 0.1599, 0.3281, 0.5818], ["Ga", 0.32, 0.6464, 0.5839], ["Ga", 0.3343, 0.1701, 0.5832], ["Ga", 0.5104, 0.5078, 0.5835], ["Ga", 0.6584, 0.8345, 0.5909], ["Ga", 0.4986, 0.0059, 0.5877], ["Ga", 0.6663, 0.3347, 0.5774], ["Ga", 0.8314, 0.6717, 0.5894], ["Ga", 0.8329, 0.1713, 0.586], ["N", 0.1647, 0.6659, 0.5706], ["N", 0.3352, 0.0034, 0.5716], ["N", 0.1649, 0.1633, 0.5697], ["N", 0.3346, 0.4909, 0.5703], ["N", 0.491, 0.8306, 0.5746], ["N", 0.5009, 0.3363, 0.5702], ["N", 0.6735, 0.6794, 0.5727], ["N", 0.8281, 1.0, 0.5737], ["N", 0.6644, 0.1653, 0.5718], ["N", 0.8294, 0.507, 0.5718], ["N", 0.0019, 0.8315, 0.5735], ["N", 0.9956, 0.3352, 0.5707], ["Ga", 0.1673, 0.6669, 0.5301], ["Ga", 0.3342, 1.0, 0.5308], ["Ga", 0.1677, 0.1673, 0.5291], ["Ga", 0.3341, 0.4995, 0.5299], ["Ga", 0.499, 0.8329, 0.5324], ["Ga", 0.4988, 0.3341, 0.5293], ["Ga", 0.6687, 0.6697, 0.5316], ["Ga", 0.8299, 0.9991, 0.5309], ["Ga", 0.6658, 0.1643, 0.5301], ["Ga", 0.8343, 0.5029, 0.53], ["Ga", 0.0001, 0.8308, 0.5307], ["Ga", 0.999, 0.3334, 0.5301], ["N", 0.0, 0.5, 0.5175], ["N", 0.1667, 0.8333, 0.5175], ["N", 0.0, 0.0, 0.5175], ["N", 0.1667, 0.3333, 0.5175], ["N", 0.3333, 0.6667, 0.5175], ["N", 0.3333, 0.1667, 0.5175], ["N", 0.5, 0.5, 0.5175], ["N", 0.6667, 0.8333, 0.5175], ["N", 0.5, 0.0, 0.5175], ["N", 0.6667, 0.3333, 0.5175], ["N", 0.8333, 0.6667, 0.5175], ["N", 0.8333, 0.1667, 0.5175], ["Ga", 0.0, 0.5, 0.4767], ["Ga", 0.1667, 0.8333, 0.4767], ["Ga", 0.0, 0.0, 0.4767], ["Ga", 0.1667, 0.3333, 0.4767], ["Ga", 0.3333, 0.6667, 0.4767], ["Ga", 0.3333, 0.1667, 0.4767], ["Ga", 0.5, 0.5, 0.4767], ["Ga", 0.6667, 0.8333, 0.4767], ["Ga", 0.5, 0.0, 0.4767], ["Ga", 0.6667, 0.3333, 0.4767], ["Ga", 0.8333, 0.6667, 0.4767], ["Ga", 0.8333, 0.1667, 0.4767], ["N", 0.1667, 0.6667, 0.4633], ["N", 0.3333, 1.0, 0.4633], ["N", 0.1667, 0.1667, 0.4633], ["N", 0.3333, 0.5, 0.4633], ["N", 0.5, 0.8333, 0.4633], ["N", 0.5, 0.3333, 0.4633], ["N", 0.6667, 0.6667, 0.4633], ["N", 0.8333, 1.0, 0.4633], ["N", 0.6667, 0.1667, 0.4633], ["N", 0.8333, 0.5, 0.4633], ["N", 0.0, 0.8333, 0.4633], ["N", 1.0, 0.3333, 0.4633], ["Ga", 0.1667, 0.6667, 0.4225], ["Ga", 0.3333, 1.0, 0.4225], ["Ga", 0.1667, 0.1667, 0.4225], ["Ga", 0.3333, 0.5, 0.4225], ["Ga", 0.5, 0.8333, 0.4225], ["Ga", 0.5, 0.3333, 0.4225], ["Ga", 0.6667, 0.6667, 0.4225], ["Ga", 0.8333, 1.0, 0.4225], ["Ga", 0.6667, 0.1667, 0.4225], ["Ga", 0.8333, 0.5, 0.4225], ["Ga", 0.0, 0.8333, 0.4225], ["Ga", 1.0, 0.3333, 0.4225], ["N", 0.0, 0.5, 0.4092], ["N", 0.1667, 0.8333, 0.4092], ["N", 0.0, 0.0, 0.4092], ["N", 0.1667, 0.3333, 0.4092], ["N", 0.3333, 0.6667, 0.4092], ["N", 0.3333, 0.1667, 0.4092], ["N", 0.5, 0.5, 0.4092], ["N", 0.6667, 0.8333, 0.4092], ["N", 0.5, 0.0, 0.4092], ["N", 0.6667, 0.3333, 0.4092], ["N", 0.8333, 0.6667, 0.4092], ["N", 0.8333, 0.1667, 0.4092], ["Ga", 0.0, 0.5, 0.3684], ["Ga", 0.1667, 0.8333, 0.3684], ["Ga", 0.0, 0.0, 0.3684], ["Ga", 0.1667, 0.3333, 0.3684], ["Ga", 0.3333, 0.6667, 0.3684], ["Ga", 0.3333, 0.1667, 0.3684], ["Ga", 0.5, 0.5, 0.3684], ["Ga", 0.6667, 0.8333, 0.3684], ["Ga", 0.5, 0.0, 0.3684], ["Ga", 0.6667, 0.3333, 0.3684], ["Ga", 0.8333, 0.6667, 0.3684], ["Ga", 0.8333, 0.1667, 0.3684], ["N", 0.1667, 0.6667, 0.355], ["N", 0.3333, 1.0, 0.355], ["N", 0.1667, 0.1667, 0.355], ["N", 0.3333, 0.5, 0.355], ["N", 0.5, 0.8333, 0.355], ["N", 0.5, 0.3333, 0.355], ["N", 0.6667, 0.6667, 0.355], ["N", 0.8333, 1.0, 0.355], ["N", 0.6667, 0.1667, 0.355], ["N", 0.8333, 0.5, 0.355], ["N", 0.0, 0.8333, 0.355], ["N", 1.0, 0.3333, 0.355], ["H", 0.3333, 1.0, 0.3338], ["H", 0.1667, 0.1667, 0.3338], ["H", 0.3333, 0.5, 0.3338], ["H", 0.5, 0.8333, 0.3338], ["H", 0.6667, 0.6667, 0.3338], ["H", 0.6667, 0.1667, 0.3338], ["H", 0.8333, 0.5, 0.3338], ["H", 0.0, 0.8333, 0.3338], ["H", 1.0, 0.3333, 0.3338], ["Ga", 0.9965, 0.5195, 0.9987], ["Ga", 0.1532, 0.8189, 0.0004], ["Ga", 0.0038, 0.997, 0.0011], ["Ga", 0.1547, 0.3291, 0.0016], ["Ga", 0.3286, 0.6636, 0.9998], ["Ga", 0.3405, 0.1754, 0.9977], ["Ga", 0.502, 0.5058, 0.9978], ["Ga", 0.6678, 0.8534, 0.0002], ["Ga", 0.5121, 0.9957, 0.0012], ["Ga", 0.6606, 0.3301, 0.9998], ["Ga", 0.8515, 0.6697, 0.0017], ["Ga", 0.8139, 0.1569, 0.0009], ["N", 0.1682, 0.6643, 0.0153], ["N", 0.3332, 0.9967, 0.009], ["N", 0.1684, 0.1689, 0.0119], ["N", 0.3283, 0.4948, 0.0117], ["N", 0.4931, 0.8234, 0.0151], ["N", 0.5003, 0.3401, 0.0131], ["N", 0.6758, 0.6786, 0.0092], ["N", 0.8433, 0.0063, 0.0144], ["N", 0.6605, 0.1703, 0.016], ["N", 0.8241, 0.4938, 0.0144], ["N", 0.0041, 0.8385, 0.0165], ["N", 0.9892, 0.3368, 0.0097], ["Ga", 0.1672, 0.6664, 0.055], ["Ga", 0.3332, 0.9996, 0.0528], ["Ga", 0.1673, 0.1666, 0.054], ["Ga", 0.3336, 0.5001, 0.0537], ["Ga", 0.4987, 0.8318, 0.0552], ["Ga", 0.5005, 0.3343, 0.0537], ["Ga", 0.6681, 0.6684, 0.0531], ["Ga", 0.8349, 0.0005, 0.0548], ["Ga", 0.666, 0.1678, 0.0556], ["Ga", 0.8318, 0.4982, 0.0548], ["Ga", 0.0007, 0.8341, 0.0559], ["Ga", 0.998, 0.3344, 0.0534], ["N", 0.0, 0.5, 0.0675], ["N", 0.1667, 0.8333, 0.0675], ["N", 0.0, 0.0, 0.0675], ["N", 0.1667, 0.3333, 0.0675], ["N", 0.3333, 0.6667, 0.0675], ["N", 0.3333, 0.1667, 0.0675], ["N", 0.5, 0.5, 0.0675], ["N", 0.6667, 0.8333, 0.0675], ["N", 0.5, 0.0, 0.0675], ["N", 0.6667, 0.3333, 0.0675], ["N", 0.8333, 0.6667, 0.0675], ["N", 0.8333, 0.1667, 0.0675], ["Ga", 0.0, 0.5, 0.1083], ["Ga", 0.1667, 0.8333, 0.1083], ["Ga", 0.0, 0.0, 0.1083], ["Ga", 0.1667, 0.3333, 0.1083], ["Ga", 0.3333, 0.6667, 0.1083], ["Ga", 0.3333, 0.1667, 0.1083], ["Ga", 0.5, 0.5, 0.1083], ["Ga", 0.6667, 0.8333, 0.1083], ["Ga", 0.5, 0.0, 0.1083], ["Ga", 0.6667, 0.3333, 0.1083], ["Ga", 0.8333, 0.6667, 0.1083], ["Ga", 0.8333, 0.1667, 0.1083], ["N", 0.1667, 0.6667, 0.1216], ["N", 0.3333, 1.0, 0.1216], ["N", 0.1667, 0.1667, 0.1216], ["N", 0.3333, 0.5, 0.1216], ["N", 0.5, 0.8333, 0.1216], ["N", 0.5, 0.3333, 0.1216], ["N", 0.6667, 0.6667, 0.1216], ["N", 0.8333, 1.0, 0.1216], ["N", 0.6667, 0.1667, 0.1216], ["N", 0.8333, 0.5, 0.1216], ["N", 0.0, 0.8333, 0.1216], ["N", 1.0, 0.3333, 0.1216], ["Ga", 0.1667, 0.6667, 0.1624], ["Ga", 0.3333, 1.0, 0.1624], ["Ga", 0.1667, 0.1667, 0.1624], ["Ga", 0.3333, 0.5, 0.1624], ["Ga", 0.5, 0.8333, 0.1624], ["Ga", 0.5, 0.3333, 0.1624], ["Ga", 0.6667, 0.6667, 0.1624], ["Ga", 0.8333, 1.0, 0.1624], ["Ga", 0.6667, 0.1667, 0.1624], ["Ga", 0.8333, 0.5, 0.1624], ["Ga", 0.0, 0.8333, 0.1624], ["Ga", 1.0, 0.3333, 0.1624], ["N", 0.0, 0.5, 0.1758], ["N", 0.1667, 0.8333, 0.1758], ["N", 0.0, 0.0, 0.1758], ["N", 0.1667, 0.3333, 0.1758], ["N", 0.3333, 0.6667, 0.1758], ["N", 0.3333, 0.1667, 0.1758], ["N", 0.5, 0.5, 0.1758], ["N", 0.6667, 0.8333, 0.1758], ["N", 0.5, 0.0, 0.1758], ["N", 0.6667, 0.3333, 0.1758], ["N", 0.8333, 0.6667, 0.1758], ["N", 0.8333, 0.1667, 0.1758], ["Ga", 0.0, 0.5, 0.2166], ["Ga", 0.1667, 0.8333, 0.2166], ["Ga", 0.0, 0.0, 0.2166], ["Ga", 0.1667, 0.3333, 0.2166], ["Ga", 0.3333, 0.6667, 0.2166], ["Ga", 0.3333, 0.1667, 0.2166], ["Ga", 0.5, 0.5, 0.2166], ["Ga", 0.6667, 0.8333, 0.2166], ["Ga", 0.5, 0.0, 0.2166], ["Ga", 0.6667, 0.3333, 0.2166], ["Ga", 0.8333, 0.6667, 0.2166], ["Ga", 0.8333, 0.1667, 0.2166], ["N", 0.1667, 0.6667, 0.2299], ["N", 0.3333, 1.0, 0.2299], ["N", 0.1667, 0.1667, 0.2299], ["N", 0.3333, 0.5, 0.2299], ["N", 0.5, 0.8333, 0.2299], ["N", 0.5, 0.3333, 0.2299], ["N", 0.6667, 0.6667, 0.2299], ["N", 0.8333, 1.0, 0.2299], ["N", 0.6667, 0.1667, 0.2299], ["N", 0.8333, 0.5, 0.2299], ["N", 0.0, 0.8333, 0.2299], ["N", 1.0, 0.3333, 0.2299], ["H", 0.3333, 1.0, 0.2512], ["H", 0.1667, 0.1667, 0.2512], ["H", 0.3333, 0.5, 0.2512], ["H", 0.5, 0.8333, 0.2512], ["H", 0.6667, 0.6667, 0.2512], ["H", 0.6667, 0.1667, 0.2512], ["H", 0.8333, 0.5, 0.2512], ["H", 0.0, 0.8333, 0.2512], ["H", 1.0, 0.3333, 0.2512], ["O", 0.7311, 0.185, 0.6925], ["N", 0.2001, 0.3422, 0.7272], ["O", 0.6157, 0.2726, 0.7667], ["O", 0.9801, 0.5118, 0.6207], ["O", 0.1326, 0.0691, 0.8428], ["N", 0.0511, 0.5022, 0.6829], ["Y", 0.5813, 0.1871, 0.72], ["Y", 0.8621, 0.7375, 0.9377], ["N", 0.4109, 0.5075, 0.6786], ["Y", 0.6914, 0.8753, 0.731], ["O", 0.0248, 0.9425, 0.7893], ["N", 0.002, 0.674, 0.972], ["Y", 0.8558, 0.0439, 0.9449], ["O", 0.857, 0.3465, 0.8769], ["N", 0.1626, 0.5604, 0.9048], ["N", 0.2061, 0.7006, 0.7351], ["O", 0.6017, 0.8896, 0.798], ["Y", 0.2018, 0.0394, 0.9358], ["O", 0.8903, 0.6182, 0.7827], ["Y", 0.5871, 0.5703, 0.8779], ["Y", 0.3728, 0.5661, 0.9283], ["O", 0.7706, 0.8762, 0.6869], ["O", 0.8768, 0.0933, 0.739], ["Hf", 0.5506, 0.3854, 0.9341], ["Y", 0.9186, 0.2542, 0.8392], ["Y", 0.7556, 0.1763, 0.7734], ["O", 0.4167, 0.4093, 0.9053], ["Y", 0.3948, 0.8203, 0.7657], ["N", 0.633, 0.8382, 0.6307], ["N", 0.7233, 0.5446, 0.9152], ["Y", 0.0614, 0.5444, 0.7828], ["O", 0.3866, 0.4991, 0.85], ["O", 0.1527, 0.1083, 0.8995], ["Y", 0.0126, 0.0135, 0.6874], ["O", 0.6434, 0.2989, 0.9614], ["O", 0.4377, 0.2359, 0.8432], ["O", 0.5383, 0.5163, 0.6216], ["O", 0.2043, 0.8342, 0.6238], ["O", 0.0747, 0.9753, 0.73], ["Y", 0.0274, 0.6809, 0.6483], ["Y", 0.9048, 0.5745, 0.8818], ["Y", 0.4462, 0.2249, 0.7987], ["O", 0.1333, 0.292, 0.6192], ["Y", 0.0006, 0.3315, 0.907], ["O", 0.3101, 0.6622, 0.9616], ["Y", 0.6679, 0.9255, 0.8843], ["O", 0.5538, 0.0244, 0.8666], ["Hf", 0.962, 0.7993, 0.7567], ["O", 0.5758, 0.0049, 0.7438], ["N", 0.6669, 0.0059, 0.9735], ["O", 0.9935, 0.9588, 0.9624], ["O", 0.1015, 0.3211, 0.8681], ["O", 0.2389, 0.1893, 0.6721], ["Y", 0.7352, 0.0487, 0.6578], ["Y", 0.7978, 0.6294, 0.8231], ["O", 0.825, 0.1914, 0.6238], ["Y", 0.2739, 0.2615, 0.8662], ["Y", 0.6861, 0.4931, 0.7562], ["O", 0.8433, 0.0213, 0.8531], ["Y", 0.405, 0.7928, 0.638], ["O", 0.5548, 0.5172, 0.7876], ["Y", 0.9789, 0.5655, 0.7201], ["O", 0.7421, 0.0975, 0.9147], ["N", 0.9098, 0.3894, 0.7495], ["O", 0.8264, 0.8882, 0.9111], ["O", 0.8478, 0.6934, 0.629], ["Hf", 0.514, 0.969, 0.8263], ["O", 0.4691, 0.696, 0.7369], ["Y", 0.6209, 0.2568, 0.8666], ["O", 0.4933, 0.0177, 0.6274], ["Y", 0.1569, 0.9198, 0.821], ["O", 0.3541, 0.2113, 0.9598], ["N", 0.7149, 0.4883, 0.8561], ["O", 0.2866, 0.5874, 0.6215], ["Y", 0.661, 0.6823, 0.6525], ["N", 0.9883, 0.7601, 0.8489], ["O", 0.7827, 0.8099, 0.7643], ["Y", 0.9867, 0.9371, 0.8756], ["O", 0.8431, 0.6539, 0.7264], ["O", 0.2841, 0.2621, 0.7807], ["O", 0.5059, 0.5173, 0.9593], ["O", 0.3352, 0.94, 0.938], ["O", 0.5263, 0.2257, 0.9087], ["Y", 0.0779, 0.1413, 0.7628], ["O", 0.3956, 0.0878, 0.6965], ["Y", 0.2237, 0.5595, 0.8584], ["Y", 0.175, 0.7203, 0.936], ["O", 0.9583, 0.1682, 0.6721], ["O", 0.5154, 0.3743, 0.7253], ["O", 0.0384, 0.7945, 0.9124], ["O", 0.1029, 0.8797, 0.6748], ["O", 0.3001, 0.5991, 0.7857], ["Y", 0.2298, 0.8935, 0.711], ["O", 0.3472, 0.1953, 0.6209], ["O", 0.6873, 0.7388, 0.8386], ["O", 0.6936, 0.175, 0.8197], ["O", 0.3365, 0.806, 0.6793], ["N", 0.1377, 0.7579, 0.7533], ["Y", 0.0167, 0.363, 0.6428], ["O", 0.5212, 0.7127, 0.8998], ["N", 0.3763, 0.9868, 0.8015], ["O", 0.3957, 0.7623, 0.839], ["O", 0.0234, 0.2527, 0.9482], ["Hf", 0.3455, 0.3331, 0.7019], ["Y", 0.2934, 0.6099, 0.7014], ["Y", 0.3339, 0.3786, 0.6381], ["O", 0.0491, 0.4786, 0.8255], ["Y", 0.9564, 0.2764, 0.7114], ["O", 0.9285, 0.1566, 0.7964], ["Y", 0.8239, 0.9358, 0.8095], ["Y", 0.5637, 0.095, 0.9369], ["Y", 0.3206, 0.0428, 0.6505], ["Y", 0.3645, 0.4733, 0.761], ["Y", 0.4876, 0.6532, 0.8166]]}, "structure_after_r2scan": {"lattice_angstrom": [[9.567, 5.524, 0.0], [-9.567, 5.524, 0.0], [0.0, 0.0, 47.965]], "sites_fractional": [["Ga", 0.9978, 0.5018, 0.5836], ["Ga", 0.173, 0.8353, 0.5844], ["Ga", 0.0018, 0.0005, 0.5905], ["Ga", 0.1629, 0.3277, 0.582], ["Ga", 0.3219, 0.649, 0.5843], ["Ga", 0.333, 0.1691, 0.5829], ["Ga", 0.5097, 0.5075, 0.5836], ["Ga", 0.6642, 0.8373, 0.5907], ["Ga", 0.4991, 0.0055, 0.5871], ["Ga", 0.6662, 0.3345, 0.5783], ["Ga", 0.8346, 0.6732, 0.5881], ["Ga", 0.8344, 0.1677, 0.5865], ["N", 0.1653, 0.6654, 0.5707], ["N", 0.3361, 0.0032, 0.5712], ["N", 0.1645, 0.1623, 0.5705], ["N", 0.3358, 0.4935, 0.5703], ["N", 0.4929, 0.831, 0.5745], ["N", 0.5018, 0.3366, 0.5701], ["N", 0.6733, 0.6775, 0.5726], ["N", 0.8303, 0.9998, 0.5737], ["N", 0.6664, 0.1666, 0.5722], ["N", 0.8307, 0.5048, 0.5719], ["N", 0.0028, 0.8316, 0.573], ["N", 0.9971, 0.3345, 0.5711], ["Ga", 0.1671, 0.6672, 0.5305], ["Ga", 0.3339, 0.9999, 0.5308], ["Ga", 0.1649, 0.1645, 0.5306], ["Ga", 0.3337, 0.4992, 0.5302], ["Ga", 0.5001, 0.8331, 0.5326], ["Ga", 0.4987, 0.3339, 0.5296], ["Ga", 0.6691, 0.6701, 0.5317], ["Ga", 0.8331, 0.9989, 0.5327], ["Ga", 0.6667, 0.1644, 0.5306], ["Ga", 0.8346, 0.5033, 0.5305], ["Ga", 0.0002, 0.834, 0.5321], ["Ga", 0.999, 0.3329, 0.5306], ["N", 0.0, 0.5, 0.5175], ["N", 0.1667, 0.8333, 0.5175], ["N", 0.0, 0.0, 0.5175], ["N", 0.1667, 0.3333, 0.5175], ["N", 0.3333, 0.6667, 0.5175], ["N", 0.3333, 0.1667, 0.5175], ["N", 0.5, 0.5, 0.5175], ["N", 0.6667, 0.8333, 0.5175], ["N", 0.5, 0.0, 0.5175], ["N", 0.6667, 0.3333, 0.5175], ["N", 0.8333, 0.6667, 0.5175], ["N", 0.8333, 0.1667, 0.5175], ["Ga", 0.0, 0.5, 0.4767], ["Ga", 0.1667, 0.8333, 0.4767], ["Ga", 0.0, 0.0, 0.4767], ["Ga", 0.1667, 0.3333, 0.4767], ["Ga", 0.3333, 0.6667, 0.4767], ["Ga", 0.3333, 0.1667, 0.4767], ["Ga", 0.5, 0.5, 0.4767], ["Ga", 0.6667, 0.8333, 0.4767], ["Ga", 0.5, 0.0, 0.4767], ["Ga", 0.6667, 0.3333, 0.4767], ["Ga", 0.8333, 0.6667, 0.4767], ["Ga", 0.8333, 0.1667, 0.4767], ["N", 0.1667, 0.6667, 0.4633], ["N", 0.3333, 1.0, 0.4633], ["N", 0.1667, 0.1667, 0.4633], ["N", 0.3333, 0.5, 0.4633], ["N", 0.5, 0.8333, 0.4633], ["N", 0.5, 0.3333, 0.4633], ["N", 0.6667, 0.6667, 0.4633], ["N", 0.8333, 1.0, 0.4633], ["N", 0.6667, 0.1667, 0.4633], ["N", 0.8333, 0.5, 0.4633], ["N", 0.0, 0.8333, 0.4633], ["N", 1.0, 0.3333, 0.4633], ["Ga", 0.1667, 0.6667, 0.4225], ["Ga", 0.3333, 1.0, 0.4225], ["Ga", 0.1667, 0.1667, 0.4225], ["Ga", 0.3333, 0.5, 0.4225], ["Ga", 0.5, 0.8333, 0.4225], ["Ga", 0.5, 0.3333, 0.4225], ["Ga", 0.6667, 0.6667, 0.4225], ["Ga", 0.8333, 1.0, 0.4225], ["Ga", 0.6667, 0.1667, 0.4225], ["Ga", 0.8333, 0.5, 0.4225], ["Ga", 0.0, 0.8333, 0.4225], ["Ga", 1.0, 0.3333, 0.4225], ["N", 0.0, 0.5, 0.4092], ["N", 0.1667, 0.8333, 0.4092], ["N", 0.0, 0.0, 0.4092], ["N", 0.1667, 0.3333, 0.4092], ["N", 0.3333, 0.6667, 0.4092], ["N", 0.3333, 0.1667, 0.4092], ["N", 0.5, 0.5, 0.4092], ["N", 0.6667, 0.8333, 0.4092], ["N", 0.5, 0.0, 0.4092], ["N", 0.6667, 0.3333, 0.4092], ["N", 0.8333, 0.6667, 0.4092], ["N", 0.8333, 0.1667, 0.4092], ["Ga", 0.0, 0.5, 0.3684], ["Ga", 0.1667, 0.8333, 0.3684], ["Ga", 0.0, 0.0, 0.3684], ["Ga", 0.1667, 0.3333, 0.3684], ["Ga", 0.3333, 0.6667, 0.3684], ["Ga", 0.3333, 0.1667, 0.3684], ["Ga", 0.5, 0.5, 0.3684], ["Ga", 0.6667, 0.8333, 0.3684], ["Ga", 0.5, 0.0, 0.3684], ["Ga", 0.6667, 0.3333, 0.3684], ["Ga", 0.8333, 0.6667, 0.3684], ["Ga", 0.8333, 0.1667, 0.3684], ["N", 0.1667, 0.6667, 0.355], ["N", 0.3333, 1.0, 0.355], ["N", 0.1667, 0.1667, 0.355], ["N", 0.3333, 0.5, 0.355], ["N", 0.5, 0.8333, 0.355], ["N", 0.5, 0.3333, 0.355], ["N", 0.6667, 0.6667, 0.355], ["N", 0.8333, 1.0, 0.355], ["N", 0.6667, 0.1667, 0.355], ["N", 0.8333, 0.5, 0.355], ["N", 0.0, 0.8333, 0.355], ["N", 1.0, 0.3333, 0.355], ["H", 0.3333, 1.0, 0.3338], ["H", 0.1667, 0.1667, 0.3338], ["H", 0.3333, 0.5, 0.3338], ["H", 0.5, 0.8333, 0.3338], ["H", 0.6667, 0.6667, 0.3338], ["H", 0.6667, 0.1667, 0.3338], ["H", 0.8333, 0.5, 0.3338], ["H", 0.0, 0.8333, 0.3338], ["H", 1.0, 0.3333, 0.3338], ["Ga", 0.0011, 0.52, 0.9982], ["Ga", 0.1544, 0.8136, 0.9997], ["Ga", 0.0118, 0.9955, 0.0021], ["Ga", 0.146, 0.3203, 0.994], ["Ga", 0.3327, 0.6607, 0.9998], ["Ga", 0.3428, 0.1767, 0.9979], ["Ga", 0.5017, 0.503, 0.998], ["Ga", 0.671, 0.8536, 0.9999], ["Ga", 0.511, 0.9944, 0.0006], ["Ga", 0.665, 0.3299, 0.0003], ["Ga", 0.8431, 0.6679, 0.002], ["Ga", 0.8163, 0.1564, 0.0014], ["N", 0.1731, 0.6629, 0.0154], ["N", 0.3331, 0.9954, 0.009], ["N", 0.1714, 0.1707, 0.0117], ["N", 0.325, 0.4878, 0.0104], ["N", 0.4964, 0.8251, 0.0147], ["N", 0.5044, 0.3396, 0.0133], ["N", 0.6709, 0.6766, 0.0108], ["N", 0.848, 0.005, 0.0143], ["N", 0.6603, 0.1668, 0.0159], ["N", 0.8283, 0.4961, 0.0141], ["N", 0.0043, 0.8318, 0.0163], ["N", 0.9895, 0.3359, 0.0098], ["Ga", 0.1677, 0.6662, 0.0549], ["Ga", 0.333, 0.9993, 0.0525], ["Ga", 0.1681, 0.169, 0.0531], ["Ga", 0.3313, 0.4973, 0.0524], ["Ga", 0.4987, 0.8317, 0.0548], ["Ga", 0.5007, 0.3344, 0.0537], ["Ga", 0.6667, 0.668, 0.0532], ["Ga", 0.8354, 0.0004, 0.0547], ["Ga", 0.6659, 0.1672, 0.0555], ["Ga", 0.8328, 0.4986, 0.0545], ["Ga", 0.0007, 0.8335, 0.0558], ["Ga", 0.9997, 0.3349, 0.0524], ["N", 0.0, 0.5, 0.0675], ["N", 0.1667, 0.8333, 0.0675], ["N", 0.0, 0.0, 0.0675], ["N", 0.1667, 0.3333, 0.0675], ["N", 0.3333, 0.6667, 0.0675], ["N", 0.3333, 0.1667, 0.0675], ["N", 0.5, 0.5, 0.0675], ["N", 0.6667, 0.8333, 0.0675], ["N", 0.5, 0.0, 0.0675], ["N", 0.6667, 0.3333, 0.0675], ["N", 0.8333, 0.6667, 0.0675], ["N", 0.8333, 0.1667, 0.0675], ["Ga", 0.0, 0.5, 0.1083], ["Ga", 0.1667, 0.8333, 0.1083], ["Ga", 0.0, 0.0, 0.1083], ["Ga", 0.1667, 0.3333, 0.1083], ["Ga", 0.3333, 0.6667, 0.1083], ["Ga", 0.3333, 0.1667, 0.1083], ["Ga", 0.5, 0.5, 0.1083], ["Ga", 0.6667, 0.8333, 0.1083], ["Ga", 0.5, 0.0, 0.1083], ["Ga", 0.6667, 0.3333, 0.1083], ["Ga", 0.8333, 0.6667, 0.1083], ["Ga", 0.8333, 0.1667, 0.1083], ["N", 0.1667, 0.6667, 0.1216], ["N", 0.3333, 1.0, 0.1216], ["N", 0.1667, 0.1667, 0.1216], ["N", 0.3333, 0.5, 0.1216], ["N", 0.5, 0.8333, 0.1216], ["N", 0.5, 0.3333, 0.1216], ["N", 0.6667, 0.6667, 0.1216], ["N", 0.8333, 1.0, 0.1216], ["N", 0.6667, 0.1667, 0.1216], ["N", 0.8333, 0.5, 0.1216], ["N", 0.0, 0.8333, 0.1216], ["N", 1.0, 0.3333, 0.1216], ["Ga", 0.1667, 0.6667, 0.1624], ["Ga", 0.3333, 1.0, 0.1624], ["Ga", 0.1667, 0.1667, 0.1624], ["Ga", 0.3333, 0.5, 0.1624], ["Ga", 0.5, 0.8333, 0.1624], ["Ga", 0.5, 0.3333, 0.1624], ["Ga", 0.6667, 0.6667, 0.1624], ["Ga", 0.8333, 1.0, 0.1624], ["Ga", 0.6667, 0.1667, 0.1624], ["Ga", 0.8333, 0.5, 0.1624], ["Ga", 0.0, 0.8333, 0.1624], ["Ga", 1.0, 0.3333, 0.1624], ["N", 0.0, 0.5, 0.1758], ["N", 0.1667, 0.8333, 0.1758], ["N", 0.0, 0.0, 0.1758], ["N", 0.1667, 0.3333, 0.1758], ["N", 0.3333, 0.6667, 0.1758], ["N", 0.3333, 0.1667, 0.1758], ["N", 0.5, 0.5, 0.1758], ["N", 0.6667, 0.8333, 0.1758], ["N", 0.5, 0.0, 0.1758], ["N", 0.6667, 0.3333, 0.1758], ["N", 0.8333, 0.6667, 0.1758], ["N", 0.8333, 0.1667, 0.1758], ["Ga", 0.0, 0.5, 0.2166], ["Ga", 0.1667, 0.8333, 0.2166], ["Ga", 0.0, 0.0, 0.2166], ["Ga", 0.1667, 0.3333, 0.2166], ["Ga", 0.3333, 0.6667, 0.2166], ["Ga", 0.3333, 0.1667, 0.2166], ["Ga", 0.5, 0.5, 0.2166], ["Ga", 0.6667, 0.8333, 0.2166], ["Ga", 0.5, 0.0, 0.2166], ["Ga", 0.6667, 0.3333, 0.2166], ["Ga", 0.8333, 0.6667, 0.2166], ["Ga", 0.8333, 0.1667, 0.2166], ["N", 0.1667, 0.6667, 0.2299], ["N", 0.3333, 1.0, 0.2299], ["N", 0.1667, 0.1667, 0.2299], ["N", 0.3333, 0.5, 0.2299], ["N", 0.5, 0.8333, 0.2299], ["N", 0.5, 0.3333, 0.2299], ["N", 0.6667, 0.6667, 0.2299], ["N", 0.8333, 1.0, 0.2299], ["N", 0.6667, 0.1667, 0.2299], ["N", 0.8333, 0.5, 0.2299], ["N", 0.0, 0.8333, 0.2299], ["N", 1.0, 0.3333, 0.2299], ["H", 0.3333, 1.0, 0.2512], ["H", 0.1667, 0.1667, 0.2512], ["H", 0.3333, 0.5, 0.2512], ["H", 0.5, 0.8333, 0.2512], ["H", 0.6667, 0.6667, 0.2512], ["H", 0.6667, 0.1667, 0.2512], ["H", 0.8333, 0.5, 0.2512], ["H", 0.0, 0.8333, 0.2512], ["H", 1.0, 0.3333, 0.2512], ["O", 0.7505, 0.1759, 0.6931], ["N", 0.2223, 0.3291, 0.7284], ["O", 0.6347, 0.2579, 0.767], ["O", 0.9835, 0.5076, 0.6216], ["O", 0.1619, 0.0665, 0.8451], ["N", 0.0756, 0.4857, 0.6851], ["Y", 0.6026, 0.1763, 0.7208], ["Y", 0.8879, 0.7405, 0.939], ["N", 0.429, 0.4927, 0.68], ["Y", 0.7119, 0.8679, 0.7319], ["O", 0.049, 0.9371, 0.7908], ["N", 0.023, 0.6726, 0.9703], ["Y", 0.8824, 0.0498, 0.9475], ["O", 0.8894, 0.3472, 0.878], ["N", 0.1868, 0.5588, 0.9049], ["N", 0.2283, 0.6915, 0.7358], ["O", 0.6279, 0.8884, 0.7987], ["Y", 0.2234, 0.0409, 0.9365], ["O", 0.921, 0.6158, 0.784], ["Y", 0.6136, 0.5713, 0.8782], ["Y", 0.4013, 0.5731, 0.9285], ["O", 0.7864, 0.8698, 0.6874], ["O", 0.8927, 0.0892, 0.7411], ["Hf", 0.573, 0.3897, 0.9344], ["Y", 0.9455, 0.2518, 0.8395], ["Y", 0.7778, 0.1673, 0.774], ["O", 0.4404, 0.4134, 0.9057], ["Y", 0.4162, 0.8107, 0.7667], ["N", 0.6406, 0.8338, 0.6308], ["N", 0.7467, 0.55, 0.9158], ["Y", 0.0866, 0.5404, 0.7822], ["O", 0.4118, 0.4962, 0.8503], ["O", 0.1711, 0.1179, 0.9016], ["Y", 0.0285, 0.0023, 0.6876], ["O", 0.6578, 0.2998, 0.962], ["O", 0.4651, 0.2362, 0.8444], ["O", 0.5362, 0.5119, 0.6215], ["O", 0.2047, 0.8371, 0.6233], ["O", 0.089, 0.9688, 0.731], ["Y", 0.0281, 0.6852, 0.6462], ["Y", 0.9283, 0.5719, 0.8833], ["Y", 0.472, 0.2227, 0.7998], ["O", 0.1479, 0.3064, 0.6198], ["Y", 0.0334, 0.3308, 0.9073], ["O", 0.3314, 0.6656, 0.9614], ["Y", 0.7015, 0.932, 0.8863], ["O", 0.5783, 0.02, 0.8687], ["Hf", 0.9846, 0.7957, 0.7578], ["O", 0.5915, 0.9941, 0.7436], ["N", 0.6789, 0.0077, 0.9728], ["O", 0.0178, 0.9634, 0.9633], ["O", 0.1288, 0.321, 0.8685], ["O", 0.249, 0.1775, 0.6726], ["Y", 0.7586, 0.0405, 0.6587], ["Y", 0.8253, 0.6254, 0.8241], ["O", 0.8319, 0.1858, 0.6246], ["Y", 0.3022, 0.2625, 0.8674], ["Y", 0.7173, 0.4814, 0.7577], ["O", 0.8697, 0.0188, 0.8544], ["Y", 0.42, 0.7983, 0.6387], ["O", 0.585, 0.5038, 0.7893], ["Y", 0.0057, 0.5641, 0.7198], ["O", 0.7859, 0.1143, 0.9163], ["N", 0.9269, 0.3856, 0.7497], ["O", 0.8545, 0.8971, 0.9136], ["O", 0.8447, 0.6812, 0.6282], ["Hf", 0.539, 0.9629, 0.8277], ["O", 0.4945, 0.6882, 0.7375], ["Y", 0.6482, 0.2543, 0.8665], ["O", 0.4928, 0.0155, 0.6263], ["Y", 0.1818, 0.9164, 0.8226], ["O", 0.3685, 0.2149, 0.9602], ["N", 0.7418, 0.4851, 0.8572], ["O", 0.2928, 0.6005, 0.6217], ["Y", 0.6632, 0.6728, 0.6523], ["N", 0.0129, 0.7579, 0.8504], ["O", 0.8071, 0.8063, 0.7659], ["Y", 0.0142, 0.9374, 0.8774], ["O", 0.8658, 0.6485, 0.7279], ["O", 0.3074, 0.253, 0.7821], ["O", 0.5233, 0.5179, 0.9596], ["O", 0.3625, 0.9465, 0.9384], ["O", 0.5537, 0.2326, 0.9086], ["Y", 0.1012, 0.1372, 0.7636], ["O", 0.4131, 0.0973, 0.698], ["Y", 0.2477, 0.5567, 0.8579], ["Y", 0.2013, 0.7244, 0.9356], ["O", 0.9776, 0.1614, 0.673], ["O", 0.5283, 0.378, 0.7299], ["O", 0.0668, 0.8046, 0.9131], ["O", 0.12, 0.865, 0.677], ["O", 0.3309, 0.5919, 0.7859], ["Y", 0.2595, 0.8888, 0.7113], ["O", 0.3587, 0.1935, 0.6206], ["O", 0.7135, 0.7337, 0.8386], ["O", 0.7187, 0.1722, 0.8214], ["O", 0.3679, 0.8051, 0.6816], ["N", 0.1674, 0.7585, 0.7533], ["Y", 0.022, 0.3607, 0.644], ["O", 0.5528, 0.7175, 0.9003], ["N", 0.4017, 0.981, 0.8035], ["O", 0.421, 0.756, 0.8391], ["O", 0.0653, 0.2668, 0.9564], ["Hf", 0.3645, 0.3175, 0.703], ["Y", 0.318, 0.6022, 0.7025], ["Y", 0.3393, 0.365, 0.6396], ["O", 0.0765, 0.4729, 0.8248], ["Y", 0.9791, 0.2702, 0.712], ["O", 0.9522, 0.152, 0.7975], ["Y", 0.8494, 0.9306, 0.8105], ["Y", 0.59, 0.1001, 0.9366], ["Y", 0.3269, 0.0397, 0.6498], ["Y", 0.3991, 0.4627, 0.7608], ["Y", 0.5131, 0.6462, 0.8166]]}, "definitions": "The barrier for holes is the channel's valence edge less the insulator's, and that for electrons is the insulator's conduction edge less the channel's. By our own rule, the glass's valence edge passes over one filled level for every 20 anions, which in oxides usually puts it 0.2 to 0.7 eV under the highest, and with nitrogen can put it further. Its conduction edge passes over up to as many empty levels that are spread over fewer than ten atoms.", "run_times": ["r²SCAN and HSE06 on the channel's crystal (4 atoms): 11 s on 16 vCPUs (Intel Xeon).", "melt, quench and vibrations of the glass with PET-MAD, 6 runs (99 atoms): 1,020 to 1,263 s each on 4 vCPUs (Intel Xeon).", "r²SCAN relaxation of the glass in the DFT code, 6 runs (99 atoms): 107 to 675 s each on 16 vCPUs (AMD EPYC, Intel Xeon).", "levels of the glass in the DFT code, once with HSE06 and twice with dielectric-dependent PBE0, 6 runs (99 atoms): 338 to 445 s each on 16 vCPUs (AMD EPYC, Intel Xeon).", "melt and quench of the insulator on the channel with PET-MAD, 10 runs (282 atoms): 803 to 6,969 s each on 16 vCPUs (AMD EPYC, Intel Xeon).", "r²SCAN relaxation of the stack in the DFT code, 10 runs (372 atoms): 495 to 2,104 s each on 16 vCPUs (AMD EPYC, Intel Xeon)."]}